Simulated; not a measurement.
{"formula": "SrCaN", "space_group": "P2_1/m", "property": "one free layer's structure and bands, and the energy to peel it off the crystal", "method": {"name": "r²SCAN+rVV10", "program": "dft", "known_error": "In our tests its exfoliation energies lay within the wide scatter of measurements for three crystals and 35% under the one measurement for a fourth, and of gapless layers only graphene has been compared, whose work function it put 0.3 eV too low."}, "notes": ["The layer's values leave out spin–orbit coupling.", "The layer was relaxed with about 14 Å of vacuum between its images, keeping its symmetry, and wasn't tested for distortions or unstable vibrations. Its cell is converged to about 0.3% by its stress, with any steps made between relaxations in fixed cells.", "The space group and the ground state are the bulk crystal's, as are the sizes of the errors in the later notes, though their warnings about the method hold for the layer too."], "caution": "Some of these results are doubtful; see the notes after them.", "values": {"exfoliation_energy_meV_per_Å2": 65.9, "exfoliation_energy_meV_per_atom": 260, "exfoliation_energy_from_a_better_stacking_meV_per_Å2": 66.8, "layer_band_gap_eV": 0.0, "layer_states_at_fermi_level_per_eV_per_atom": 0.42, "layer_work_function_eV": 3.6, "layer_magnetic_order": "none", "layer_thickness_between_outermost_nuclei_Å": 2.87, "layer_strain_when_freed_percent": {"least": 0.0, "greatest": 0.3}, "layer_spacing_in_the_crystal_Å": 6.74, "shortest_contact_between_layers_Å": 4.47}, "structure": {"free_layer": {"layer_group_in_its_standard_setting": "p2_1/m11", "cell": {"a": 3.708, "b": 6.411, "gamma": 90.0}, "columns": ["element", "x", "y", "height_Å"], "atoms": [["Sr", 0.75, 0.0813, -1.436], ["Sr", 0.25, 0.9187, 1.436], ["Ca", 0.25, 0.5866, -1.18], ["Ca", 0.75, 0.4134, 1.18], ["N", 0.25, 0.2567, -0.038], ["N", 0.75, 0.7433, 0.038]], "relaxed_in": "r²SCAN+rVV10"}, "bulk_crystal": {"cell": {"a": 6.412, "b": 3.695, "c": 7.203, "beta": 110.77}, "sites": [["Sr", "2e", 0.0004, 0.25, 0.293], ["Ca", "2e", 0.4881, 0.25, 0.6801], ["N", "2e", 0.7402, 0.25, 0.4982]], "relaxed_in": "r²SCAN+rVV10", "starting_structure": "a calculated one from the Alexandria database"}}, "ground_state": {"method": "r²SCAN+rVV10", "program": "dft", "energy_above_hull_meV_per_atom": 10, "magnetic_order": "none"}, "notes_on_the_results": {"notes": ["Those differ slightly, which adds to the error of any difference between the runs, and can by itself fail a check.", "By an estimate from runs of rigid layers, the crystal would gain 0.9 meV/Å² by sliding its layers to another stacking.", "The shortest contact between the crystal's layers is Sr–Ca, which may be partly a chemical bond, unlike those in the van der Waals crystals of our tests."]}, "run_times": {"this_property": ["r²SCAN+rVV10 single point, 6 runs (6 atoms, 1,350 k-points): 15 to 30 s each on 16 vCPUs (AMD EPYC), summing to 1.9 min.", "r²SCAN+rVV10 single point, 2 runs (6 atoms, 135 k-points, cell with vacuum): 31 s each on 4 vCPUs (AMD EPYC).", "r²SCAN+rVV10 relaxation in a fixed cell, 4 runs (6 atoms, 135 k-points, cell with vacuum): from 37 s (4 steps) to 68 s (7 steps) on 16 vCPUs, summing to 3.3 min.", "r²SCAN+rVV10 single point with band energies (6 atoms, 135 k-points, bands at 161 k-points, cell with vacuum): 19 s on 16 vCPUs (AMD EPYC).", "Together these used 92 vCPU-minutes."]}}